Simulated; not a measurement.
{"formula": "Sr6TeSe5", "space_group": "C2/m", "property": "spin–orbit splittings at the band edges", "method": {"name": "r²SCAN with spin–orbit coupling", "program": "dft", "known_error": "In our tests on 11 semiconductors with no atom heavier than tellurium, r²SCAN's split-off energies were typically 5% under the measured ones (in Carrier and Wei, arXiv:cond-mat/0403409), while its gaps are usually too narrow, and its spin splittings have had only one test against measurement (Sakano et al., arXiv:1205.3005)."}, "notes": ["The bands, and so the gap, were made self-consistent with spin–orbit coupling, with no atom moved.", "The crystal has an inversion, which with time reversal keeps every level twofold, so no band's spins are split.", "Coordinates of k are in the reciprocal axes of the conventional cell.", "The remaining notes are on the crystal's structure and ground state.", "The gap in r²SCAN+rVV10 is typically 20 to 30% too narrow, by our tests.", "With spin–orbit coupling a gap in r²SCAN+rVV10 is usually too narrow, so it needn't be nearer the real one than the gap without."], "structure": {"cell": {"a": 7.737, "b": 13.398, "c": 7.733, "beta": 109.5}, "sites": [["Sr", "4i", 0.2582, 0, 0.7443], ["Sr", "8j", 0.2432, 0.3281, 0.7456], ["Te", "2a", 0, 0, 0], ["Se", "2d", 0, 0.5, 0.5], ["Se", "4g", 0, 0.3333, 0], ["Se", "4h", 0, 0.1649, 0.5]], "relaxed_in": "r²SCAN+rVV10", "starting_structure": "a calculated one from the Alexandria database"}, "values": {"r²SCAN_gap_without_the_coupling_eV": 2.49, "r²SCAN_gap_with_the_coupling_eV": 2.32, "valence_top_at": "Γ", "conduction_bottom_at": "zone-boundary point k = (0.5, 0.5, −0.5)", "valence_split_off_energy_eV": 0.52, "valence_spin_splitting_meV": 0, "valence_spin_splitting_coefficient_α_eV_Å": 0, "conduction_spin_splitting_meV": 0, "conduction_spin_splitting_coefficient_α_eV_Å": 0}, "ground_state": {"method": "r²SCAN+rVV10", "program": "dft", "energy_above_hull_meV_per_atom": 13, "magnetic_order": "none"}, "notes_on_the_results": {"notes": ["Without the coupling, the valence edge at Γ has three levels within 23 meV. With it, the second pair of levels there lies 15 meV lower than the first, and the third 524 meV lower. That fits one threefold level which the crystal field has split, with a split-off energy of 516 meV, though the levels' orbitals weren't examined.", "Without the coupling, the conduction edge isn't a threefold level that lies clear of the other bands, so it gets no split-off energy."]}, "run_times": {"this_property": ["r²SCAN single point, 2 runs (12 atoms): 16 s (3×3×3 k-mesh) and 38 s (5×5×5 k-mesh) on 4 vCPUs (AMD EPYC).", "r²SCAN single point with band energies, 2 runs (12 atoms, 3×3×3 k-mesh): 12 s (bands at 45 k-points) and 13 s (bands at 81 k-points) on 16 vCPUs (AMD EPYC).", "r²SCAN single point with band energies (12 atoms, 3×3×3 k-mesh, bands at 11 k-points): 21 s on 4 vCPUs (AMD EPYC).", "r²SCAN+SOC single point with band energies (12 atoms, 3×3×3 k-mesh, with a search for the band edges over many further k-points): 13 s on 16 vCPUs (AMD EPYC).", "Together these used 15 vCPU-minutes."]}}